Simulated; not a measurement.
{"formula": "K2MgH4", "space_group": "I4/mmm", "property": "point defect", "of": {"defect": "Sr on K's site"}, "method": {"name": "r²SCAN supercell at one k-point, searched from several starting structures in PBEsol, corrected for its size, and set against HSE06's band edges", "program": "VASP 6.6.1, with our DFT code for the band edges and the permittivity, and pydefect 0.10.1 for the correction"}, "notes": ["Charges from +1 to −1 were calculated, in a supercell of 63 atoms whose images lie 10.9 Å apart. There, at one mean-value k-point, away from Γ, VASP relaxed ten defect structures with PBEsol, and then, with r²SCAN, the best at each charge that the defect held. A relaxation stops, often at its first step in the second functional, once it is predicted to gain under 4 meV more in the first or 8 meV in the second, and that gain is counted. One that runs out of steps may have up to 50 meV left. The size correction (after Kumagai and Oba) uses a static permittivity of 6.4 to 7.6 by axis.", "The remaining notes are on the crystal's structure and ground state.", "The gap in r²SCAN is typically 20 to 30% too narrow, by our tests."], "caution": "Some of these results are doubtful; see the notes after them.", "values": {"host_band_gap_eV": 4.51, "stable_charges": [1, 0], "transition_levels": [{"charges": "+1/0", "above_valence_band_eV": 4.39, "below_conduction_band_eV": 0.12, "kind": "shallow donor"}], "formation_energy_with_fermi_level_at_valence_band_top_eV": {"+1": -2.83, "0": 1.56}, "formation_energy_with_fermi_level_in_mid_gap_eV": -0.58, "growth_for_these_energies": {"chemical_potentials_from_elements_at_0_K_eV": {"Sr": -0.75, "K": 0.0}, "in_equilibrium_with": ["elemental K", "elemental Mg", "solid SrH₂ from the Materials Project"]}}, "structure": {"cell": {"a": 4.009, "c": 13.529}, "sites": [["K", "4e", 0, 0, 0.3558], ["Mg", "2a", 0, 0, 0], ["H", "4c", 0, 0.5, 0], ["H", "4e", 0, 0, 0.1479]], "relaxed_in": "r²SCAN", "starting_structure": "a measured one, of the deuterated compound, from the Crystallography Open Database"}, "ground_state": {"method": "r²SCAN", "program": "our DFT code", "energy_above_hull_meV_per_atom": 0, "magnetic_order": "none"}, "notes_on_the_results": {"notes": ["Aligned by the mean electrostatic potential, HSE06's valence-band top lies 0.38 eV below r²SCAN's, and its conduction-band bottom 0.13 eV above r²SCAN's, whose gap is 4.00 eV with the supercell's settings. Unless it is said below, a deep level stays put while those edges move, so its depth changes by that edge's shift.", "The level (+1/0) is shallow: no deeper state of its electron was found by a search that began in PBEsol, and a hydrogen-like model with a calculated band mass of 0.47 free-electron masses binds it by roughly 0.12 eV.", "At a charge of +1, it has 9 H at 2.53 to 2.83 Å, where K had 9 H at 2.80 to 2.83 Å.", "By these energies the crystal can't form from H₂ at 1000 K and 1 bar (−0.71 eV for H), so the growth that needs the least of that gas is taken, whether or not it is the best.", "At a charge of −1 the extra electrons spread widely from each of the search's usual starting structures that settled in PBEsol, whose conduction band lies too low. So four distorted starting structures were relaxed again at a k-point where that band lies 0.39 eV higher. None gave a settled structure with those electrons localised in the gap. A DX centre isn't ruled out.", "With the Fermi level at the valence-band top, the formation energy is 6.42 eV at a charge of −1. By these runs that charge is never stable, and in a larger cell the defect may not keep it.", "With the Fermi level less than 2.83 eV above the valence-band top its energy is below zero, so it would form until it had pushed the Fermi level back.", "Only the nearest neighbours are listed, so longer bonds may be left out. HSE06 often makes so wide a gap too narrow, by a few tenths of an eV or, in the widest, by over 2 eV, so levels may lie further from one edge or both than is given, and one just inside the true gap may be missed. The edges' error also passes into the formation energies of charged states, and of those with a shallow or localised carrier."], "on_the_method": {"known_error": "Twenty donors' levels were 0.15 eV from measured ones on average, but the seven deeper than 0.1 eV were 0.4 off and the worst 1.4; formation energies were 0.5 eV off for Schottky and Frenkel pairs, nearly all in halides, and a like calculation of neutral oxygen vacancies was 0.8 eV off."}}, "run_times": {"this_property": ["Our DFT code, r²SCAN single point (7 atoms, 100 k-points): 4 s on 4 vCPUs (AMD EPYC).", "Our DFT code, HSE06 single point with band energies (7 atoms, 75 k-points, bands at 5 k-points): 17 s on 16 vCPUs (AMD EPYC).", "Our DFT code, r²SCAN single point with band energies (7 atoms, 147 k-points, bands at 4 k-points): 4 s on 4 vCPUs (AMD EPYC).", "Our DFT code, r²SCAN DFPT Γ-point phonons, permittivity and Born charges with their ground state (7 atoms, 100 k-points, further k-points of its own for the field's response): 17 s on 4 vCPUs (AMD EPYC).", "pydefect, finite-size charge corrections, 10 runs: 2 to 3 s each on 4 vCPUs (AMD EPYC), summing to 22 s.", "Its runs, timed or not, include those on the perfect crystal, and any on an element, but not those behind its hull of competing phases."]}}